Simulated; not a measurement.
{"formula": "Nb3MoMn2", "space_group": "P4/mmm", "property": "electric field gradients and quadrupole couplings", "method": {"name": "r²SCAN", "program": "dft", "known_error": "In our tests on 74 crystals, none a known magnet or with a U, 83 quadrupole couplings lay typically 10% from the measured ones, but small ones can be far off, and in four salts with nearly degenerate d orbitals Fe's Mössbauer splittings were mostly 1.6 to 3 times too large."}, "notes": ["The gradients are for atoms at rest. Vzz is the tensor's principal value of largest size. A coupling is the size of eQVzz/h, for the isotope's tabulated quadrupole moment Q (Stone, IAEA, INDC(NDS)-0833, 2021). A site's number counts its element's sites in the structure's order.", "The gradients are those of the magnetic state, whose order, uneven filling of the orbitals or slight distortion can give a site a gradient or an asymmetry that the structure's symmetry forbids. Where it makes a site's atoms differ, the largest is given. An NQR line leaves out the hyperfine field of that order, which would split it.", "The remaining notes are on the crystal's structure and ground state.", "r²SCAN can give a metal moments that are too large, or that the real one lacks, and can choose the wrong order."], "caution": "Some of these results are doubtful; see the notes after them.", "values": {"sites": {"Nb1": {"Vzz_1e21_V_per_m2": 1.91, "asymmetry": 0.0, "Vzz_axis": "along c", "isotope": "93Nb", "quadrupole_coupling_size_MHz": 14.8, "highest_NQR_line_MHz": 2.46}, "Nb2": {"Vzz_1e21_V_per_m2": -0.17, "asymmetry": 0.0, "Vzz_axis": "along c", "isotope": "93Nb", "quadrupole_coupling_size_MHz": 1.32, "highest_NQR_line_MHz": 0.22}, "Mo": {"Vzz_1e21_V_per_m2": 4.46, "asymmetry": 0.0, "isotope": "95Mo", "quadrupole_coupling_size_MHz": 2.37, "highest_NQR_line_MHz": 0.712}, "Mn": {"Vzz_1e21_V_per_m2": -1.23, "asymmetry": 0.0, "isotope": "55Mn", "quadrupole_coupling_size_MHz": 9.84, "highest_NQR_line_MHz": 2.95}}}, "structure": {"cell": {"a": 3.185, "c": 9.373}, "sites": [["Nb", "1a", 0, 0, 0], ["Nb", "2g", 0, 0, 0.3325], ["Mo", "1d", 0.5, 0.5, 0.5], ["Mn", "2h", 0.5, 0.5, 0.16]], "relaxed_in": "r²SCAN", "starting_structure": "a calculated one from the Alexandria database"}, "ground_state": {"method": "r²SCAN", "program": "dft", "energy_above_hull_meV_per_atom": 82, "magnetic_order": "antiferromagnetic"}, "notes_on_the_results": {"notes": ["At Nb2, a coarser mesh of k-points changes the gradient by 22%.", "By Löwdin's projections, Nb1's d orbitals hold 4.38 electrons, and dxy + dx²−y² − (dxz + dyz)/2 − dz² is +0.01, with z along the axis of Vzz; Nb2's d orbitals hold 4.33 electrons, and dxy + dx²−y² − (dxz + dyz)/2 − dz² is −0.02, with z along the axis of Vzz. These counts move charge from anions to cations, so they compare only between sites with like neighbours, and to about 0.03 electron. A positive imbalance makes Vzz more positive, but uneven p orbitals, which aren't counted, often outweigh it.", "At Mo and Mn, a coarser mesh of k-points may change the gradient by up to a quarter, or by 0.04 × 10²¹ V/m² where it is small."]}, "run_times": {"this_property": ["r²SCAN single point with electric field gradients, 2 runs (12 atoms, spin-polarised): 13 s (484 k-points) and 44 s (968 k-points) on 16 vCPUs (AMD EPYC).", "r²SCAN single point (12 atoms, 484 k-points, spin-polarised): 18 s on 16 vCPUs (AMD EPYC).", "Together these used 20 vCPU-minutes."]}}